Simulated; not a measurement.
{"formula": "BiOCl", "space_group": "P4/nmm", "property": "point defect", "of": {"defect": "O on Cl's site"}, "method": {"name": "HSE06 supercell at one k-point, with the atoms held where r²SCAN+rVV10 left them after a search in PBEsol, and corrected for its size", "program": "VASP 6.6.1, with our DFT code for the band gap and the permittivities, and pydefect 0.10.1 for the correction"}, "notes": ["Charges from +3 to −1 were calculated, in a supercell of 48 atoms whose images lie 10.7 Å apart. There, at one mean-value k-point, away from Γ, VASP relaxed 20 defect structures with PBEsol, and then, with r²SCAN+rVV10, the best at each charge that the defect held. A relaxation stops, often at its first step in the second functional, once it is predicted to gain under 4 meV more in the first or 8 meV in the second, and that gain is counted. One that runs out of steps may have up to 50 meV left. The size correction (after Kumagai and Oba) uses a static permittivity of 12 to 59 by axis.", "In such a compound of Bi, HSE06's gap may be too wide as well as too narrow, and the levels' depths err with it.", "The remaining notes are on the crystal's structure and ground state.", "Without spin–orbit coupling, a wide gap in r²SCAN+rVV10 of an oxide of Bi is typically within about 10% of the measured edge of absorption.", "With spin–orbit coupling a gap in r²SCAN+rVV10 is usually too narrow, so it needn't be nearer the real one than the gap without."], "caution": "Some of these results are doubtful; see the notes after them.", "structure": {"origin_choice": 2, "cell": {"a": 3.887, "c": 7.377}, "sites": [["Bi", "2c", 0.25, 0.25, 0.17], ["O", "2a", 0.75, 0.25, 0], ["Cl", "2c", 0.25, 0.25, 0.6492]], "relaxed_in": "r²SCAN+rVV10", "starting_structure": "a measured one from the Crystallography Open Database"}, "values": {"host_band_gap_eV": 3.58, "stable_charges": [3, 2, 1, -1], "further_charges_may_be_stable": true, "transition_levels": [{"charges": "+3/+2", "above_valence_band_eV": 0.03, "below_conduction_band_eV": 3.55}, {"charges": "+2/+1", "above_valence_band_eV": 0.5, "below_conduction_band_eV": 3.08}, {"charges": "+1/-1", "above_valence_band_eV": 1.11, "below_conduction_band_eV": 2.48}]}, "ground_state": {"method": "r²SCAN+rVV10", "program": "our DFT code", "energy_above_hull_meV_per_atom": 0, "magnetic_order": "none"}, "notes_on_the_results": {"notes": ["VASP then ran HSE06 on five of the defect's structures and on the perfect cell, with the atoms held. Those are the states that were stable in r²SCAN or might become so, and the hybrid hasn't tested any other charge. The valence-band top is the perfect cell's highest level, moved by r²SCAN's step from its k-point to the true top, and the gap of 3.6 eV is HSE06's by our DFT code. These values leave out spin–orbit coupling, which narrows the ground state's gap by 0.33 eV.", "As the Fermi level rises through the gap, the defect's charge goes from +3 to +2, then +1, then −1. (+3/+2) lies 0.03 eV above the valence-band top and 3.55 eV below the conduction-band bottom. (+2/+1) lies 0.50 eV above the valence-band top and 3.08 eV below the conduction-band bottom. (+1/−1) lies 1.11 eV above the valence-band top and 2.48 eV below the conduction-band bottom. It takes more than one electron at once, but there the charge 0 lies 0.05 eV higher, so near that a negative U isn't shown.", "Counting from the valence-band top, the study from r²SCAN+rVV10's energies, in the same gap, has (+3/+2) at 0.21 eV; (+2/+1) at 0.66 eV; (+1/0) at 0.79 eV; (0/−1) at 1.06 eV.", "At a charge of −1, it has 4 Bi at 2.17 to 3.21 Å, 4 O at 2.65 to 3.18 Å and 2 Cl at 3.60 Å, where Cl had 5 Bi at 3.05 to 3.54 Å, 4 O at 3.24 Å and 4 Cl at 3.52 Å (of which 1 Bi is now 4.09 Å away and 2 Cl are now 4.01 Å away), and lies 0.7 Å off the site. At a charge of +1, it has 3 Cl at 1.65 to 3.37 Å, 2 Bi at 2.39 Å and 1 O at 2.47 Å, where Cl had 5 Bi at 3.05 to 3.54 Å, 4 O at 3.24 Å and 4 Cl at 3.52 Å (of which 3 Bi are now 4.97 to 5.40 Å away, 3 O are now 4.17 to 5.31 Å away and 2 Cl are now 5.83 Å away), and lies 3.0 Å off the site. At a charge of +2, with one unpaired electron and 55% of the atoms' spin on one O and one Cl, it has 3 Cl at 1.61 to 3.34 Å, 2 Bi at 2.46 to 2.51 Å and 1 O at 2.52 Å, where Cl had 5 Bi at 3.05 to 3.54 Å, 4 O at 3.24 Å and 4 Cl at 3.52 Å (of which 3 Bi are now 4.88 to 5.41 Å away, 3 O are now 4.18 to 5.31 Å away and 2 Cl are now 5.78 to 5.81 Å away), and lies 3.0 Å off the site. At a charge of +3, it has 3 Cl at 1.62 to 3.35 Å, 2 Bi at 2.32 to 2.58 Å and 1 O at 2.49 Å, where Cl had 5 Bi at 3.05 to 3.54 Å, 4 O at 3.24 Å and 4 Cl at 3.52 Å (of which 3 Bi are now 4.71 to 5.29 Å away, 3 O are now 3.93 to 5.12 Å away and 2 Cl are now 5.51 to 5.68 Å away), and lies 2.7 Å off the site.", "At a charge of +2, HSE06 leaves a force of 1.3 eV/Å, net of any in the perfect cell, on an atom, so that state might gain up to some tenths of an eV by relaxing.", "That near the valence-band top, and at so high a charge, (+3/+2) may not lie in the gap at all, given the error of the correction for the cell's size.", "At a charge of +1, +2 and +3 it has moved so far that it is really an interstitial beside a vacancy. Only the nearest neighbours are listed, so longer bonds may be left out."], "on_the_method": {"known_error": "This sort of defect wasn't checked systematically, but donors' levels deeper than 0.1 eV were 0.3 eV from measured ones on average, and anion vacancies' 0.5 eV."}}, "run_times": {"this_property": ["Our DFT code, r²SCAN single point, 2 runs (6 atoms): 3 s (72 k-points) and 6 s (384 k-points) on 4 vCPUs (AMD EPYC).", "Our DFT code, r²SCAN single point with band energies, 4 runs (6 atoms, 72 k-points): from 4 s (bands at 10 k-points) to 7 s (bands at 51 k-points) on 4 vCPUs (AMD EPYC), summing to 22 s.", "Our DFT code, HSE06 single point with band energies (6 atoms, 75 k-points, bands at 4 k-points): 16 s on 16 vCPUs (AMD EPYC).", "Our DFT code, r²SCAN single point with band energies (6 atoms, 216 k-points, bands at 4 k-points): 6 s on 4 vCPUs (AMD EPYC).", "Our DFT code, r²SCAN DFPT Γ-point phonons, permittivity and Born charges with their ground state (6 atoms, 72 k-points, further k-points of its own for the field's response): 26 s on 4 vCPUs (AMD EPYC).", "Our DFT code, r²SCAN DFPT Γ-point phonons with their ground state (6 atoms, 300 k-points): 18 s on 16 vCPUs (AMD EPYC).", "pydefect, finite-size charge corrections, 25 runs: 2 to 4 s each on 4 vCPUs (AMD EPYC), summing to 65 s.", "Its runs, timed or not, include those on the perfect crystal, and the semilocal search for the defect's structures."]}}